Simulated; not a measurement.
{"formula": "LiCoO2", "space_group": "R-3m", "property": "band gap", "method": {"name": "HSE06, without phonons or spin–orbit coupling, but for the values that name the coupling", "program": "dft", "known_error": "In our tests on eight compounds of Cr, Fe, Co or Ni without moments, HSE06's gap was always wider than the measured one, by 0.5 to 2.3 eV, about as much as it lay above plain r²SCAN's."}, "notes": ["If this gap lies between the filled and the empty d levels of Co, HSE06 may overstate it, since in pyrite it sets such levels over 1 eV farther apart than GW does (Zhang and Jiang, 2021, Front. Chem. 9, 747972).", "HSE06's band edges were sought on its k-mesh, at points where the ground state's bands lie at or near their edges, and where its own levels pointed to a narrower gap. So a place that symmetry doesn't fix is usually taken from those bands, and is only rough.", "Coordinates of k are in the reciprocal axes of the conventional cell."], "values": {"band_gap_eV": 4.23, "gap_type": "indirect", "valence_top_at": "near k = (0.16, 0.01, 1.37)", "conduction_bottom_at": "near k = (0.27, 0, 1.14)", "least_direct_gap_eV": 4.31, "least_direct_gap_at": "near k = (0.23, 0, 1.17)", "band_gap_with_spin_orbit_eV": 4.23}, "structure": {"cell": {"a": 2.807, "c": 14.002}, "sites": [["Li", "3a", 0, 0, 0], ["Co", "3b", 0, 0, 0.5], ["O", "6c", 0, 0, 0.2398]], "relaxed_in": "r²SCAN+U (U = 2.3 eV on Co)", "starting_structure": "a measured one from the Crystallography Open Database"}, "ground_state": {"method": "r²SCAN+U", "program": "dft", "energy_above_hull_meV_per_atom": 0, "band_gap_eV": 2.86, "magnetic_order": "none"}, "notes_on_the_results": {"notes": ["At their nearest, the two edges' k-points lie 0.27 Å⁻¹ apart.", "Spin–orbit coupling doesn't change the gap in r²SCAN on this structure, and so is taken not to change HSE06's."]}, "run_times": {"this_property": ["HSE06 single point with band energies (4 atoms, 256 k-points, bands at 5 k-points): 6 s on 16 vCPUs (AMD EPYC).", "r²SCAN single point, 2 runs (4 atoms): 6 s (256 k-points) and 7 s (1,323 k-points) on 4 vCPUs (AMD EPYC).", "r²SCAN single point with band energies, 2 runs (4 atoms, 256 k-points): 5 s (bands at 182 k-points) and 5 s (bands at 25 k-points) on 4 vCPUs (AMD EPYC).", "r²SCAN+SOC single point with band energies (4 atoms, 256 k-points, with a search for the band edges over many further k-points): 7 s on 4 vCPUs (AMD EPYC).", "Together these used 3.6 vCPU-minutes.", "Of these, the runs added for a hybrid functional (methods run: HSE06) used 96 vCPU-seconds.", "Of these, the runs added for a study of the band edges with spin–orbit coupling (methods run: r²SCAN, r²SCAN+SOC) used 2.0 vCPU-minutes.", "A calculation may also rest on runs that weren't added for it."]}}